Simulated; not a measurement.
{"formula": "Ba2AuIn2", "space_group": "Amm2", "property": "Mössbauer parameters", "of": {"nucleus": "197Au"}, "method": {"name": "r²SCAN", "program": "dft", "known_error": "Those of linear gold(I) were 11 to 38% too small, and those of square-planar gold(III) up to 1.9 mm/s off, most of all where the measured one is near zero."}, "notes": ["Spin–orbit coupling is left out, which can move the gradients at and beside Au and In. In our tests it moved some heavy elements' by next to nothing, and Bi's in Bi₂Se₃ by over half.", "The line was fitted to shifts from −1.47 to +2.45 mm/s, so one outside that range may be further off."], "structure": {"cell": {"a": 4.391, "b": 4.919, "c": 15.593}, "sites": [["Ba", "2a", 0, 0, 0], ["Ba", "2a", 0, 0, 0.2444], ["Au", "2b", 0.5, 0, 0.4194], ["In", "2b", 0.5, 0, 0.6184], ["In", "2b", 0.5, 0, 0.8233]], "relaxed_in": "r²SCAN", "starting_structure": "a calculated one from the Alexandria database"}, "values": {"sites": {"Au": {"isomer_shift_mm_per_s": null, "quadrupole_splitting_mm_per_s": 3.91, "Vzz_1e21_V_per_m2": 36.3, "asymmetry": 0.3, "Vzz_axis": "along a"}}}, "ground_state": {"method": "r²SCAN", "program": "dft", "energy_above_hull_meV_per_atom": 107, "magnetic_order": "none", "kind_of_order_is_decided_in_this_method": false}, "notes_on_the_results": {"notes": ["The parameters are for atoms at rest. Velocities are for the γ ray of 77.3 keV. The splitting has the sign of eQVzz, for the ground level's tabulated quadrupole moment Q of +547 mb (Stone, IAEA, INDC(NDS)-0833, 2021).", "At Au the isomer shift comes out as +5.14 mm/s.", "By Löwdin's projections in the DFT code, Au's d orbitals hold 9.69 electrons, and dxy + dx²−y² − (dxz + dyz)/2 − dz² is −0.03, with z along the axis of Vzz. These counts move charge from anions to cations, so they compare only between sites with like neighbours, and to about 0.03 electron. A positive imbalance makes Vzz more positive, but uneven p orbitals, which aren't counted, often outweigh it.", "The isomer shift is against a source in Pt, from the density at the nucleus by a straight line that is fitted to the measured shifts of 12 sites. It misses those by nearly a fifth of their range, so the shift isn't given as a value."]}, "run_times": {"this_property": ["r²SCAN single point with electric field gradients (5 atoms, 2,496 k-points): 2.5 min on 4 vCPUs (Intel Xeon).", "r²SCAN single point with electric field gradients on a coarser k-mesh as a check (5 atoms, 1,080 k-points): 59 s on 4 vCPUs (Intel Xeon).", "r²SCAN single point (5 atoms, 576 k-points): 48 s on 4 vCPUs (Intel Xeon).", "Together these used 17 vCPU-minutes."]}}